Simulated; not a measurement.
{"material": "amorphous SiO₂/largely crystalline HfO₂ with an oxide layer of 50% Gd and 50% Ho", "family": "dipole layers between amorphous silica and largely crystalline hafnia", "design": {"dopant": "Ho", "codopant": "Gd", "share": 50}, "added_cations_1e14_per_cm2": {"Gd": 3.63, "Ho": 3.63}, "method": "Learned potentials made this structure. NEP89 quenched the two films, and PET-MAD relaxed them, and then, with every mass set to 25 u, melted the middle of the stack at 5000 K, held it at 3200 K for 4.5 ps, cooled it to 1400 K in 9 ps and then to 100 K, and relaxed it. r²SCAN in VASP at 420 eV (PAW, Γ point, dipole correction) then relaxed it for up to 12 steps, towards 0.12 eV/Å. Atoms tagged 0 stayed where the potentials put them, and those tagged 2 moved as one body. A threshold shift is the vacuum step of a blank, which is the same stack with a layer of HfO₂, less this stack's. The learned potential is poor for open 4f shells, so it melted Y in place of Gd, and only the DFT relaxation tells the two apart. There Gd is trivalent, with its 4f electrons held in the core, so their levels are left out of the gap. The learned potential is poor for open 4f shells, so it melted Y in place of Ho, and only the DFT relaxation tells the two apart. There Ho is trivalent, with its 4f electrons held in the core, so their levels are left out of the gap. Our DFT code has no PAW file of Eu, Gd or Yb with 4f in the core, so VASP calculated these cells. The undoped ones are our DFT code's.", "check_against_measurements": "This method missed its check: for six elements, differences between mean shifts were 0.32 V off, where 0.25 was allowed and predicting no change gives 0.44. That supports a large change's direction, and not its size. The other quantities are unchecked. Measured with Gd alone, in other stacks: about −0.35 V from a cap of unknown dose, though +0.11 V without the gate's silicon overlayer (Caraveo-Frescas et al., Applied Physics Letters, 2012). No measured shift was compared for Ho.", "limits": "There is no silicon channel, gate metal or fixed charge, and the layer was put at the interface by hand. The potentials have no explicit long-range electrostatics. PET-MAD's energies favour large dipoles more than r²SCAN's do, so it probably exaggerates differences between layers. The slab's free faces can set its gap. The melt's height is fixed by an assumed volume for each oxide, which the added thickness mostly repeats.", "note": "This is one small glass. Its step scatters from glass to glass by 0.6 to 1.2 V, depending on the layer, so only the mean of many is a prediction. A state's shares are of its weight inside VASP's PAW spheres, and another division would give other shares.", "caution": "Some of these results are doubtful; see the notes after them.", "zero_of_the_shifts": "The blank only adds HfO₂ to HfO₂, which should shift nothing, yet its vacuum step lies 0.26 ± 0.05 V from that of the stack with no layer, for an unknown cause. So the zero of these shifts is unsure by about that much, and those from the blank were mostly more negative than the measured ones.", "threshold_shift_of_all_cells_V": {"mean": -0.358, "standard_error": 0.07, "cells": 127, "mean_from_the_stack_with_no_layer": -0.099}, "r2SCAN": {"vacuum_step_hafnia_less_silica_eV": -1.33, "slab_gap_eV": 3.88, "highest_filled_state_shares": {"Si": 0.0, "O": 0.92, "Hf": 0.03, "Gd": 0.03, "Ho": 0.02}, "lowest_empty_state_shares": {"Si": 0.0, "O": 0.15, "Hf": 0.85, "Gd": 0.0, "Ho": 0.0}, "threshold_shift_V": 0.082, "largest_force_left_eV_per_angstrom": 0.055, "dopants": {"Gd": {"effective_coordination_number": 5.84, "oxygen_bond_angstrom": 2.316, "share_of_its_oxygens_on_Si": 0.33, "share_of_its_oxygens_on_Hf": 0.83}, "Ho": {"effective_coordination_number": 5.45, "oxygen_bond_angstrom": 2.28, "share_of_its_oxygens_on_Si": 0.41, "share_of_its_oxygens_on_Hf": 0.73}}, "Si_O_Si_bridges": 42, "oxygens_on_one_Si": 12, "O_O_bonds": 0}, "structure_from_the_learned_potentials": {"cell_angstrom": [10.5, 10.5, 29.0], "elements": "Si O O O O O O Si O Si O O Si O Si Si O O O O O O O Si O Si Si Si O Si O O Si O Si O O O Si Si O O O O O O Si Si O O O O O O Si Si O O O O O Si Si O O O O Si O Si O Si Hf O O Hf O O Hf Hf Hf O O Hf O O Hf O O O O O O Hf Hf O O Hf O O O O O O O O Hf O O Hf O O Hf Hf O O Hf O O O O O O Hf O Hf O O O Hf O O O Hf Hf Hf Hf O O O O O Hf Hf O Gd Gd Gd Ho O O O O O Ho Ho Ho O O O O O O Gd", "tags": "11101010101011101001100101010110001111101001011000011100110100110100000121111222111222112121221211121112111222122122121122212111121221212121222211111111111111111111", "positions_angstrom": [[1.825, 9.359, 15.425], [1.987, 0.13, 11.43], [7.927, 8.851, 11.499], [4.388, 4.452, 6.096], [2.237, 7.816, 11.863], [7.135, 4.186, 6.028], [2.243, 2.997, 11.703], [8.097, 5.47, 6.404], [7.781, 3.87, 10.021], [2.338, 1.19, 5.84], [6.527, 1.493, 9.817], [5.652, 2.505, 7.473], [5.398, 7.317, 9.646], [6.762, 6.426, 10.006], [9.351, 3.006, 12.689], [0.326, 8.301, 8.465], [8.355, 2.02, 11.783], [5.387, 7.601, 8.073], [7.51, 8.94, 7.007], [3.962, 1.299, 12.527], [4.501, 7.228, 15.219], [2.685, 3.723, 7.808], [7.8, 0.941, 7.597], [1.196, 3.883, 10.814], [9.202, 10.196, 5.451], [7.111, 2.626, 10.851], [0.176, 9.542, 5.783], [2.367, 6.974, 10.426], [9.549, 5.746, 5.703], [2.912, 1.523, 11.358], [9.409, 6.714, 11.833], [5.148, 8.707, 5.811], [6.307, 1.23, 8.245], [0.181, 9.492, 7.397], [1.501, 9.285, 12.192], [5.616, 7.832, 12.809], [9.611, 8.276, 9.544], [3.935, 6.723, 10.071], [7.327, 5.133, 9.141], [5.132, 10.328, 6.068], [9.969, 2.03, 13.823], [1.743, 5.409, 5.868], [5.978, 4.854, 8.31], [1.683, 5.469, 10.602], [0.517, 6.892, 7.675], [3.234, 1.689, 9.72], [5.348, 6.682, 13.914], [0.481, 6.482, 6.101], [0.49, 7.967, 5.315], [2.345, 2.781, 5.382], [3.814, 0.568, 5.522], [5.564, 8.74, 10.423], [1.681, 8.09, 9.422], [10.351, 3.841, 11.712], [2.765, 4.144, 6.238], [6.256, 7.944, 6.743], [8.411, 4.176, 13.363], [6.762, 6.012, 14.327], [8.501, 5.274, 7.979], [5.992, 3.208, 11.807], [6.557, 0.323, 5.405], [7.849, 10.387, 6.336], [6.34, 8.921, 11.825], [10.405, 9.174, 11.922], [1.267, 0.123, 5.21], [1.018, 2.997, 9.444], [5.297, 0.058, 7.693], [2.272, 2.344, 8.553], [1.971, 1.234, 7.424], [5.749, 4.013, 6.919], [7.004, 6.656, 6.124], [9.348, 8.161, 11.16], [9.998, 2.357, 23.354], [7.174, 0.686, 20.194], [7.295, 7.63, 20.179], [0.631, 5.68, 19.671], [6.687, 1.735, 14.595], [3.6, 4.106, 23.781], [2.158, 7.605, 22.259], [4.749, 5.854, 23.347], [3.028, 4.147, 17.925], [7.191, 2.487, 17.822], [4.269, 5.552, 18.627], [9.996, 5.856, 23.363], [5.998, 5.855, 21.762], [6.04, 0.604, 23.728], [0.711, 2.37, 19.525], [1.999, 4.051, 19.89], [8.849, 7.608, 23.79], [6.467, 9.704, 15.392], [8.852, 0.613, 23.789], [1.992, 2.259, 17.665], [8.85, 4.105, 23.784], [4.747, 9.352, 23.353], [1.441, 9.319, 19.737], [0.748, 9.35, 21.778], [7.577, 9.578, 17.816], [8.957, 6.236, 13.772], [9.71, 6.246, 18.482], [0.791, 4.108, 23.727], [4.313, 2.678, 18.699], [6.918, 6.078, 17.814], [9.939, 3.931, 19.702], [3.276, 9.353, 21.965], [1.904, 7.427, 20.15], [2.733, 9.47, 18.212], [0.059, 6.315, 16.538], [8.527, 2.358, 21.965], [0.792, 0.606, 23.727], [7.413, 7.607, 22.256], [10.103, 1.354, 18.234], [3.6, 7.604, 23.78], [9.999, 9.356, 23.365], [5.987, 6.144, 19.508], [8.526, 9.359, 21.978], [3.272, 5.855, 21.964], [6.698, 0.874, 16.575], [0.755, 2.355, 21.772], [6.892, 4.19, 19.951], [4.739, 1.506, 16.161], [0.746, 5.859, 21.776], [3.279, 2.354, 21.971], [6.041, 4.111, 23.728], [6.112, 2.325, 19.51], [3.601, 0.603, 23.784], [6.47, 9.369, 19.522], [5.361, 0.354, 18.418], [5.092, 8.023, 18.916], [1.726, 5.91, 17.924], [7.414, 0.608, 22.261], [10.166, 9.194, 19.155], [8.525, 5.858, 21.975], [6.04, 7.601, 23.723], [9.573, 9.946, 17.442], [7.411, 4.108, 22.256], [3.543, 0.82, 17.591], [4.747, 2.355, 23.36], [0.387, 5.992, 14.448], [6.001, 2.361, 21.777], [3.254, 10.054, 15.78], [0.79, 7.607, 23.737], [6.001, 9.351, 21.771], [2.162, 4.104, 22.255], [2.164, 0.604, 22.257], [9.636, 8.146, 16.609], [7.455, 7.673, 16.197], [4.791, 0.309, 14.203], [3.505, 7.429, 17.52], [6.21, 3.758, 13.769], [1.753, 9.416, 13.793], [1.925, 0.751, 20.148], [8.715, 5.844, 15.874], [10.331, 4.095, 16.794], [4.466, 5.427, 13.357], [2.613, 5.977, 14.428], [8.184, 10.462, 13.845], [8.446, 4.446, 17.994], [8.712, 0.739, 15.992], [0.717, 10.329, 16.102], [6.296, 10.297, 12.633], [8.465, 8.152, 14.18], [1.814, 7.772, 15.913], [3.057, 4.654, 16.015], [0.07, 2.132, 16.038]]}, "structure_after_r2SCAN": {"cell_angstrom": [10.5, 10.5, 29.0], "elements": "Si O O O O O O Si O Si O O Si O Si Si O O O O O O O Si O Si Si Si O Si O O Si O Si O O O Si Si O O O O O O Si Si O O O O O O Si Si O O O O O Si Si O O O O Si O Si O Si Hf O O Hf O O Hf Hf Hf O O Hf O O Hf O O O O O O Hf Hf O O Hf O O O O O O O O Hf O O Hf O O Hf Hf O O Hf O O O O O O Hf O Hf O O O Hf O O O Hf Hf Hf Hf O O O O O Hf Hf O Gd Gd Gd Ho O O O O O Ho Ho Ho O O O O O O Gd", "tags": "11101010101011101001100101010110001111101001011000011100110100110100000121111222111222112121221211121112111222122122121122212111121221212121222211111111111111111111", "positions_angstrom": [[1.96, 9.62, 15.29], [2.038, 0.181, 11.266], [7.991, 8.995, 11.408], [4.388, 4.452, 6.096], [2.279, 7.87, 11.843], [7.135, 4.186, 6.028], [2.205, 3.031, 11.655], [8.097, 5.47, 6.404], [7.779, 3.881, 10.0], [2.338, 1.19, 5.84], [6.523, 1.509, 9.816], [5.652, 2.505, 7.473], [5.432, 7.373, 9.652], [6.771, 6.448, 10.005], [9.355, 3.157, 12.593], [0.326, 8.301, 8.465], [8.344, 2.104, 11.778], [5.387, 7.601, 8.073], [7.51, 8.94, 7.007], [3.987, 1.389, 12.427], [4.623, 7.47, 15.141], [2.685, 3.723, 7.808], [7.8, 0.941, 7.597], [1.196, 3.934, 10.743], [9.202, 10.196, 5.451], [7.082, 2.66, 10.836], [0.176, 9.542, 5.783], [2.4, 7.009, 10.408], [9.549, 5.746, 5.703], [2.928, 1.59, 11.284], [9.438, 6.801, 11.751], [5.148, 8.707, 5.811], [6.307, 1.23, 8.245], [0.181, 9.492, 7.397], [1.574, 9.374, 12.095], [5.673, 8.119, 12.784], [9.601, 8.326, 9.503], [3.976, 6.79, 10.093], [7.326, 5.151, 9.139], [5.132, 10.328, 6.068], [10.049, 2.191, 13.678], [1.743, 5.409, 5.868], [5.978, 4.854, 8.31], [1.727, 5.503, 10.543], [0.517, 6.892, 7.675], [3.302, 1.772, 9.675], [5.443, 6.912, 13.83], [0.481, 6.482, 6.101], [0.49, 7.967, 5.315], [2.345, 2.781, 5.382], [3.814, 0.568, 5.522], [5.629, 8.83, 10.356], [1.685, 8.111, 9.413], [10.321, 3.967, 11.578], [2.765, 4.144, 6.238], [6.256, 7.944, 6.743], [8.449, 4.343, 13.287], [6.857, 6.226, 14.197], [8.501, 5.274, 7.979], [5.977, 3.305, 11.772], [6.557, 0.323, 5.405], [7.849, 10.387, 6.336], [6.42, 9.128, 11.733], [10.482, 9.251, 11.846], [1.267, 0.123, 5.21], [1.004, 2.988, 9.411], [5.297, 0.058, 7.693], [2.272, 2.344, 8.553], [1.971, 1.234, 7.424], [5.749, 4.013, 6.919], [7.004, 6.656, 6.124], [9.387, 8.261, 11.118], [10.188, 2.737, 23.131], [7.372, 1.058, 19.988], [7.474, 7.995, 19.977], [0.812, 6.028, 19.473], [6.81, 2.009, 14.46], [3.79, 4.486, 23.557], [2.348, 7.984, 22.036], [4.939, 6.234, 23.124], [3.207, 4.482, 17.763], [7.333, 2.839, 17.621], [4.447, 5.883, 18.453], [10.186, 6.236, 23.139], [6.188, 6.235, 21.539], [6.23, 0.984, 23.505], [0.89, 2.718, 19.319], [2.182, 4.409, 19.707], [9.038, 7.987, 23.566], [6.657, 10.012, 15.253], [9.042, 0.993, 23.565], [2.165, 2.604, 17.51], [9.039, 4.485, 23.561], [4.937, 9.731, 23.129], [1.596, 9.687, 19.548], [0.938, 9.729, 21.554], [7.74, 9.936, 17.656], [9.03, 6.427, 13.699], [9.874, 6.583, 18.312], [0.981, 4.488, 23.504], [4.48, 3.009, 18.532], [7.087, 6.343, 17.655], [10.143, 4.282, 19.495], [3.466, 9.733, 21.742], [2.09, 7.798, 19.929], [2.932, 9.832, 18.091], [0.19, 6.637, 16.389], [8.717, 2.737, 21.742], [0.982, 0.986, 23.504], [7.603, 7.986, 22.032], [10.283, 1.669, 18.062], [3.79, 7.984, 23.556], [10.189, 9.735, 23.141], [6.164, 6.497, 19.318], [8.716, 9.738, 21.755], [3.462, 6.234, 21.74], [6.858, 1.213, 16.414], [0.945, 2.735, 21.548], [7.089, 4.532, 19.774], [4.865, 1.783, 16.006], [0.936, 6.239, 21.552], [3.469, 2.733, 21.747], [6.231, 4.491, 23.504], [6.292, 2.68, 19.322], [3.791, 0.982, 23.56], [6.649, 9.732, 19.341], [5.533, 0.713, 18.275], [5.326, 8.362, 18.686], [1.878, 6.21, 17.731], [7.604, 0.987, 22.037], [10.339, 9.516, 18.948], [8.715, 6.237, 21.751], [6.23, 7.981, 23.5], [9.721, 10.262, 17.255], [7.601, 4.487, 22.032], [3.713, 1.166, 17.48], [4.937, 2.734, 23.136], [0.495, 6.252, 14.313], [6.191, 2.741, 21.554], [3.395, 10.265, 15.689], [0.98, 7.986, 23.514], [6.191, 9.73, 21.547], [2.352, 4.484, 22.031], [2.353, 0.983, 22.033], [9.755, 8.462, 16.436], [7.559, 7.983, 16.076], [4.898, 0.482, 14.101], [3.664, 7.771, 17.355], [6.267, 3.991, 13.67], [1.906, 9.63, 13.663], [2.107, 1.119, 19.946], [8.846, 6.12, 15.762], [10.487, 4.416, 16.637], [4.543, 5.68, 13.256], [2.704, 6.254, 14.31], [8.276, 10.739, 13.712], [8.626, 4.762, 17.83], [8.852, 1.051, 15.837], [0.859, 10.604, 15.943], [6.42, 10.54, 12.48], [8.563, 8.349, 14.025], [1.915, 8.035, 15.764], [3.189, 4.912, 15.843], [0.247, 2.449, 15.86]]}, "notes_on_the_results": {"known_limit": "Where our DFT code holds a lanthanide's 4f shell in the core, it uses pslibrary's PAW files with an added f projector. That projector was set by agreement with VASP, so a repeat in VASP isn't wholly independent. "}, "run_times": ["melt and quench of 2 cells with the learned potential PET-MAD, 64 runs (164 atoms): 2,110 to 5,670 s each on 4 vCPUs (AMD EPYC, Intel Xeon).", "r²SCAN relaxation in VASP, 128 runs (164 atoms): 1,532 to 10,243 s each on 16 vCPUs (AMD EPYC, Intel Xeon).", "HSE06 single point in VASP, 4 runs (164 atoms): 1,679 to 2,540 s each on 16 vCPUs (AMD EPYC, Intel Xeon)."]}